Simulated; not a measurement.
{"formula": "TaMo2O6", "space_group": "P4_2nm", "property": "Bader charges", "method": {"name": "r²SCAN+U (U = 2.7 eV on Mo), with Bader's analysis of the density", "program": "our DFT code", "known_error": "In our tests on over 100 crystals, our DFT code's and VASP's mean charges of an element differed by 0.01 e in the median, and by about 0.3 e at most, in perchlorates, where our DFT code's match a calculation with all the electrons."}, "notes": ["Sites are numbered by element in the order of the structure's list, and are given only where an element's atoms differ by 0.05 e or more.", "A Bader charge is not an oxidation state: in a salt it's usually smaller, and in an alloy it also counts how the atoms share the space.", "Our own script averages the atoms' charges, and gives any maximum of the density on a bond between two like atoms of a non-metal or metalloid to those atoms.", "The values leave out spin–orbit coupling.", "The remaining notes are on the crystal's structure and ground state.", "The gap in r²SCAN+U may be too narrow, but a U on Mo or W can also open a gap in a crystal that is really a metal.", "r²SCAN+U can choose the wrong magnetic order, or give one to a crystal that really has none.", "With a U, an order of the d orbitals can distort a crystal far more than it really does."], "caution": "The crystal's structure or ground state is in some doubt; see the notes after the results.", "values": {"mean_charges_e": {"Ta": 3.04, "Mo": 2.22, "O": -1.25}, "charges_of_unlike_sites_e": {"Mo1": 2.37, "Mo2": 2.07}, "mean_basin_volumes_Å3": {"Ta": 9.0, "Mo": 11.5, "O": 12.4}}, "structure": {"cell": {"a": 4.763, "c": 9.396}, "sites": [["Ta", "2a", 0, 0, 0], ["Mo", "2a", 0, 0, 0.3331], ["Mo", "2a", 0, 0, 0.664], ["O", "4c", 0.1898, 0.1898, 0.1588], ["O", "4c", 0.2012, 0.2012, 0.8394], ["O", "4c", 0.2064, 0.2064, 0.4931]], "relaxed_in": "r²SCAN+U (U = 2.7 eV on Mo)", "starting_structure": "a calculated one from the Alexandria database"}, "ground_state": {"method": "r²SCAN+U", "program": "our DFT code", "energy_above_hull_meV_per_atom": 16, "magnetic_order": "antiferromagnetic"}, "notes_on_the_results": {"notes": ["The remaining notes are on the crystal's structure and ground state.", "The crystal's relaxation began in space group P4_2/mnm with 18 atoms in the primitive cell, and didn't keep that symmetry.", "A U works against bonds between atoms of Mo or W, and favours moments in their place: in our tests with r²SCAN, it removed the pairs of MoO₂'s measured structure, and took the real La₂Mo₂O₇ from 9 to 67 meV per atom above the hull. Here such atoms have moments and lie near enough to bond, so those moments, the structure and any gap may be false, and the crystal may seem more stable than it is."]}, "run_times": {"this_property": ["Our DFT code, r²SCAN+U single point with Bader charges (18 atoms, 192 k-points, spin-polarised): 33 s on 16 vCPUs (AMD EPYC)."]}}